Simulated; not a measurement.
{"subject": "Segregation of B as an interstitial to the coincidence interface of Pnma NiSi(010) with two sheets of graphene", "series": ["Guests as interstitials at the coincidence interface of Pnma NiSi(010) with two sheets of graphene, in which the guest changes", "B as an interstitial at the interfaces of NiSi (MnP type), in which the other material or the faces that meet changes"], "method": "Plane-wave PAW r²SCAN+rVV10, at a cutoff of 480 eV, with no spin–orbit coupling, zero-point energy or entropy. The periodic cell has 214 sites and one guest for every 1.13 nm² of the interface, 7.5 Å from its images. Its size is fixed, and its second interface, whose atoms are held, is 15.1 Å away across the NiSi. The learned potential PET-MAD proposed forms at the interface from 66 starts. r²SCAN+rVV10 relaxed 7 of those forms, mostly the likeliest to be lowest. The perfect crystal, in a cell of 96 sites, was searched likewise. The potential also started the guest on the host's sites, with that atom pushed into a hole or onto the face, and in further holes. Forms that DFT found lower from those are included. Throughout, the perfect crystal included, the guest is an added atom. It may prefer another sort of site, which isn't compared here. A guest beside a vacancy wasn't tried, and a large one may lie lower there. Nor was it tried on the sites of the C or inside that, where it may lie lower. Relaxations ran to 0.015 eV/Å, looser than the program's default, on 3 k-points with a Gaussian smearing of 0.25 eV. Each energy is a single point on 24 k-points, at a smearing of 0.15 eV, with a search for lower electronic states, extrapolated to no smearing. In those the program solves a few k-points and interpolates to the rest, which isn't its default, and the search's trials take a coarser mesh. The other cells' meshes are about as dense. The other methods are such single points on r²SCAN+rVV10's lowest structures, scaled to their own volume of NiSi: rev-vdW-DF2 (390 eV, lengths × 1.009) and RPBE+D4 (390 eV, lengths × 0.9953). Neighbours are an element's atoms up to 1.25 times as far as its nearest. A segregation energy is a form's energy less that of the guest's lowest form in the perfect crystal, so a negative one means that the interface binds it. Whether the guest would dissolve or precipitate isn't tested.", "known_errors": "In our tests on 6 cases at interfaces, twice the area moved the lowest segregation energy by 0.04 eV on average (8% of the mean size, and at most 0.11 eV), and the change in the work of separation by 0.07 eV on average (8% of the mean size, and at most 0.18 eV). Harder searches on other potentials found a form over 0.05 eV lower, in the bulk or at the interface, in none of 20 random cases, and on the faces in 4 of 20. None of those tests had a compound wire or SiO2. An added guest in a conducting compound has many forms. ", "lab_check": "Too few measurements could be compared to pass or fail our segregation energies at interfaces. Against the only one, a loosely measured enthalpy at Al's interface with Al₂O₃, r²SCAN bound the guest too weakly, by 57% of the measured size.", "clean_interface": {"method": "r²SCAN+rVV10", "surface_cells_of_wire_and_partner": [4, 21], "angle_between_their_shortest_lattice_vectors_deg": 12.6, "wire_strain_percent": 0, "partner_principal_strains_percent": [2.4, 1.0], "wire_thickness_A": 15.1, "partner_thickness_A": 6.9, "wire_atoms_in_a_full_layer": 16, "wire_atoms_added_at_the_interface": 2, "wires_outer_layers": [{"atoms": 18, "spacing_from_the_partners_first_layer_A": 3.51}], "pairs_across_the_interface": {"Ni-C": {"shortest_A": 3.1}, "Si-C": {"shortest_A": 3.19}}, "work_of_separation_J_m2": 0.41, "parted_face": "The faces keep the interface's own arrangement or number of atoms, so they aren't both perfect.", "work_of_adhesion_against_a_perfect_face_J_m2": 0.42, "work_of_parting_one_layer_within_the_wire_J_m2": 3.27, "found_by": "learned potentials' searches over translations and the number of the wire's formula units, with the lowest forms relaxed in r²SCAN+rVV10. The orientation and termination were chosen, and the interface was kept sharp."}, "in_the_perfect_crystal": [{"form": "interstitial", "r²SCAN+rVV10": {"nearest_site_of_the_clean_cell_A": 1.92, "guest_to_neighbours_A": {"Si": [2.1, 2.1, 2.12, 2.14], "Ni": [2.1, 2.22, 2.22, 2.27, 2.27, 2.43]}, "guest_Voronoi_volume_A3": 7.9, "largest_move_of_the_host_A": 0.22, "guest_Bader_charge_e": -1.1}}, {"form": "interstitial, with an atom or more of the host on another's site", "r²SCAN+rVV10": {"site_without_the_guest": {"neighbours": "6 Si at a mean 2.33 Å and 4 Ni at a mean 2.66 Å", "Voronoi_volume_A3": 11.4}, "guest_to_the_pushed_atom_A": 2.08, "guest_off_that_site_A": 0.61, "guest_to_neighbours_A": {"Si": [2.02, 2.02, 2.12, 2.15], "Ni": [2.08, 2.13]}, "guest_Voronoi_volume_A3": 9.8, "largest_move_of_the_host_but_for_the_pushed_atom_A": 0.28, "guest_Bader_charge_e": -1.67, "above_the_lowest_eV": 0.12}}], "at_the_interface": [{"form": "on a site of Si, whose atom it has pushed into a hole, 1.8 Å from the plane", "such_places_per_nm2": 0.88, "r²SCAN+rVV10": {"site_without_the_guest": {"neighbours": "4 Ni at a mean 2.30 Å and 1 Si at a mean 2.54 Å", "Voronoi_volume_A3": 18.9}, "guest_to_the_pushed_atom_A": 1.99, "guest_off_that_site_A": 0.45, "guest_to_neighbours_A": {"Ni": [1.98, 2.05, 2.23, 2.32], "Si": [1.99, 2.17]}, "guest_Voronoi_volume_A3": 12.2, "largest_move_of_the_host_but_for_the_pushed_atom_A": 0.13, "guest_Bader_charge_e": -0.85, "segregation_energy_eV": -1.88}}, {"form": "interstitial, 1.2 Å from the plane", "such_places_per_nm2": 0.88, "r²SCAN+rVV10": {"nearest_site_of_the_clean_cell_A": 1.78, "guest_to_neighbours_A": {"Si": [1.91, 1.95], "Ni": [2.02, 2.23, 2.23]}, "guest_Voronoi_volume_A3": 12.7, "largest_move_of_the_host_A": 0.24, "guest_Bader_charge_e": -1.39, "segregation_energy_eV": -1.83}}, {"form": "interstitial, 1.1 Å from the plane", "such_places_per_nm2": 0.88, "r²SCAN+rVV10": {"nearest_site_of_the_clean_cell_A": 1.72, "guest_to_neighbours_A": {"Si": [1.93, 1.99], "Ni": [1.96, 2.0, 2.31]}, "guest_Voronoi_volume_A3": 12.1, "largest_move_of_the_host_A": 0.36, "guest_Bader_charge_e": -1.32, "segregation_energy_eV": -1.8}}, {"form": "interstitial, 1.3 Å from the plane", "such_places_per_nm2": 0.88, "r²SCAN+rVV10": {"nearest_site_of_the_clean_cell_A": 1.91, "guest_to_neighbours_A": {"Si": [1.93, 1.97], "Ni": [1.96, 2.18]}, "guest_Voronoi_volume_A3": 14.3, "largest_move_of_the_host_A": 0.22, "guest_Bader_charge_e": -1.25, "segregation_energy_eV": -1.65}}, {"form": "interstitial, 1.3 Å from the plane", "such_places_per_nm2": 0.88, "r²SCAN+rVV10": {"nearest_site_of_the_clean_cell_A": 1.85, "guest_to_neighbours_A": {"Si": [1.92, 1.97], "Ni": [1.95, 2.16]}, "guest_Voronoi_volume_A3": 14.4, "largest_move_of_the_host_A": 0.26, "guest_Bader_charge_e": -1.27, "segregation_energy_eV": -1.62}}, {"form": "interstitial, 1.7 Å from the plane", "such_places_per_nm2": 0.88, "r²SCAN+rVV10": {"nearest_site_of_the_clean_cell_A": 1.96, "guest_to_neighbours_A": {"Si": [1.99, 2.12, 2.15], "Ni": [2.0, 2.3, 2.32, 2.42]}, "guest_Voronoi_volume_A3": 12.0, "largest_move_of_the_host_A": 0.34, "guest_Bader_charge_e": -1.02, "segregation_energy_eV": -1.52}}], "lowest_form": {"segregation_energy_eV": {"r²SCAN+rVV10": -1.88, "rev-vdW-DF2": -1.76, "RPBE+D4": -1.71}, "agreement": "The methods agree on the sign. In r²SCAN+rVV10, rev-vdW-DF2 and RPBE+D4 the interface binds the guest. They span 0.17 eV, or 9% of the largest."}, "structure": {"about": "The lowest form at the interface, relaxed in r²SCAN+rVV10, in Å, from the guest outwards. The interface is normal to z.", "cell": [[5.098, 5.557, 0.0], [-10.196, 11.113, 0.0], [0.399, -1.539, 21.963]], "atoms": "B 0.00 0.00 0.00; Ni 1.70 1.01 0.14; Si 0.45 -1.73 0.87; Ni -0.65 1.92 0.29; Si -1.76 0.52 -1.15; Ni -0.89 -1.63 -1.23; Ni 1.62 -1.06 -1.28; Si 0.79 2.35 -1.41; Si 0.05 -0.48 -2.97; Ni -0.83 1.69 -2.99; Si 0.79 -3.24 -1.30; Si 3.34 0.45 -1.27; Ni 1.75 1.02 -2.99; Si 2.66 -2.42 0.40; Si -2.71 -2.43 0.45; Ni -3.63 0.92 0.21; Ni -0.82 -3.68 0.30; Ni -3.44 -1.05 -1.33; C 0.13 0.16 3.94; Si -2.60 2.97 0.31; C -1.25 -0.28 3.94; Ni -0.96 3.79 -1.38; C 1.18 -0.81 3.94; C 0.45 1.57 3.93; Si 0.26 4.27 0.60; Si -2.44 -2.29 -2.95; Si 2.62 -2.31 -2.92; C -1.57 -1.69 3.94; Ni -3.35 0.99 -2.98; C 0.85 -2.22 3.94; C -2.30 0.69 3.94; C 2.55 -0.37 3.92; C -0.60 2.54 3.94; Ni 4.24 -1.71 -1.23; C 1.82 2.02 3.93; C -0.52 -2.66 3.94; Ni -0.80 -3.83 -2.93; C -1.98 2.10 3.95; Ni 1.84 -4.54 0.20; C 2.88 1.04 3.92; Si -1.76 0.43 -4.64; Ni 1.67 -1.06 -4.63; Si -2.53 3.19 -2.98; Ni -0.88 -1.76 -4.65; Si 5.11 -0.23 0.34; Si -4.47 2.20 -1.40; Si 0.79 2.29 -4.63; C -2.95 -2.13 3.94; C 1.91 -3.19 3.92; C -3.68 0.25 3.95; C 3.60 -1.34 3.90; C -0.28 3.95 3.96; Ni 1.75 -4.51 -2.96; Si 0.81 -3.26 -4.62; C -0.85 -4.07 3.92; Si 3.36 0.45 -4.61; C -4.00 -1.16 3.95; Ni -3.47 4.41 -1.27; Ni -4.89 3.01 0.70; C 3.28 -2.75 3.90; Ni 4.35 -3.88 0.26; C -3.03 3.07 3.95; Si 0.05 5.05 -2.99; Ni -3.44 -1.08 -4.65; Si 5.20 -0.49 -2.92; Si -5.92 0.94 0.78; Ni -0.90 3.78 -4.66; C 1.58 -4.60 3.90; Si 3.39 -5.13 -1.32; C -4.73 1.22 3.96; Si 0.07 -0.48 -6.30; Si -1.77 5.94 -1.38; C 0.21 -5.04 3.90; C 4.98 -0.89 3.89; Ni 5.99 -2.17 0.78; C -1.33 4.92 3.96; Ni 4.31 -3.81 -2.95; C -4.40 2.63 3.95; Ni 4.21 -1.73 -4.61; C -2.71 4.48 3.95; Ni -0.80 1.70 -6.30; Ni 1.76 1.02 -6.29; Si -4.31 2.28 -4.65; Ni -5.93 1.69 -3.06; Si 5.95 -3.25 -1.30; C 4.33 -3.72 3.90; Ni 1.70 -6.63 -1.30; Si -2.48 -2.35 -6.30; Si 2.62 -2.33 -6.29; Ni -3.35 1.01 -6.31; Si -5.00 5.20 0.39; C 0.09 0.18 7.26; Ni -5.98 3.86 -1.44; C 2.64 -5.57 3.90; Ni -3.45 4.47 -4.67; C -0.23 -1.23 7.25; Ni -3.19 6.65 0.28; C 6.03 -1.87 3.88; Ni -0.79 -3.85 -6.29; C -0.96 1.15 7.27; C 1.47 0.62 7.25; Si -2.49 3.19 -6.32; C -1.01 6.34 3.96; C 4.01 -5.13 3.91; C -1.60 -1.68 7.25; C 0.82 -2.21 7.25; C -5.46 3.60 3.94; Si 3.34 -5.10 -4.62; C 5.71 -3.28 3.89; C -2.33 0.71 7.27; C 2.52 -0.35 7.25; C -3.76 5.46 3.93; C -0.63 2.56 7.28; C 1.79 2.03 7.26; Si -5.01 5.10 -3.02; C -2.66 -0.70 7.27; C 2.20 -1.76 7.25; Si -1.77 5.96 -4.67; Si -7.16 3.16 0.45; C 0.74 3.00 7.28; Ni 1.75 -4.52 -6.29; Ni -3.35 6.59 -3.00; Si 0.06 5.07 -6.31; C 0.50 -3.61 7.24; C -1.93 -3.08 7.25; Si 5.16 -0.47 -6.29; Si 5.89 -3.24 -4.64; Si -1.75 0.43 -7.98; C -5.13 5.01 3.93; Ni 1.67 -1.07 -7.94; Ni -0.88 -1.76 -7.94; C -3.39 1.68 7.28; C 3.90 0.09 7.25; Ni 1.66 -6.61 -4.65; C -1.69 3.53 7.29; C 2.31 -6.98 3.90; Si 0.80 2.28 -7.97; C -0.88 -4.06 7.25; C -4.03 -1.15 7.28; C 3.25 -2.74 7.25; C -3.06 3.09 7.29; C -6.83 3.16 3.93; Ni -5.99 3.81 -4.67; Ni 4.30 -3.84 -6.30; C -2.06 7.31 3.95; C -3.43 6.86 3.92; Si 0.81 -3.26 -7.97; Si 3.35 0.44 -7.97; C 1.55 -4.59 7.25; Ni -3.43 -1.08 -7.95; C -4.76 1.23 7.29; Ni -5.90 1.70 -6.32; Si 2.61 -7.88 -2.98; C 4.95 -0.88 7.25; C 2.93 -4.14 7.25; Ni -0.89 3.79 -7.95; C -5.08 -0.18 7.29; C 4.62 -2.29 7.25; C -1.36 4.94 7.29; Ni 4.21 -1.75 -7.94; C -4.11 4.06 7.29; Si -4.31 2.29 -7.98; C 1.23 -6.00 7.25; Si -5.04 5.09 -6.31; C -5.81 2.21 7.29; Si 0.09 -0.50 -9.64; C -2.41 5.91 7.29; Ni -3.35 6.59 -6.31; C 3.98 -5.12 7.26; Ni -3.44 4.48 -7.95; C 5.68 -3.26 7.26; Ni -0.80 1.69 -9.63; C -5.49 3.62 7.29; Ni 1.75 1.03 -9.63; C -3.79 5.47 7.29; Si 3.34 -5.11 -7.97; Si -1.76 5.98 -7.98; C 5.35 -4.67 7.27; Si -2.46 -2.35 -9.63; Ni -3.35 1.03 -9.63; Si 2.63 -2.33 -9.63; C 2.28 -6.97 7.27; Si -7.59 3.21 -6.31; Ni -0.80 -3.86 -9.62; C 3.65 -6.53 7.27; Si 5.89 -3.25 -7.98; Si -2.47 3.21 -9.64; Ni 1.66 -6.62 -7.94; C 7.05 -2.82 7.28; C -2.09 7.32 7.29; Ni -5.99 3.80 -7.94; Ni 1.74 -4.51 -9.63; Si 1.22 0.82 10.72; Si -1.32 -1.18 10.72; Si 0.08 5.06 -9.63; Si 5.18 -0.49 -9.63; Ni -0.51 2.26 10.79; Ni 4.29 -3.86 -9.63; Ni 2.04 -2.61 10.79; Ni -0.51 -3.30 10.79; Si 3.77 -1.16 10.72; Ni -5.91 1.69 -9.63; Si -3.89 0.83 10.73; Ni -3.06 -2.62 10.80; Ni -3.07 2.94 10.80; Si -1.34 4.38 10.73; Si 1.23 -4.73 10.71; Si -5.02 5.07 -9.63; Ni -3.36 6.60 -9.63; Ni 4.58 -3.28 10.80; Ni -5.62 2.27 10.80; Si -7.57 3.22 -9.64; Si 3.76 -6.72 10.72; Si 6.31 -4.73 10.72; Ni 2.03 -8.17 10.79"}, "run_times": ["r²SCAN+rVV10 stresses of the perfect crystal, for its lattice, in the DFT code (8 atoms): 113 s on 16 vCPUs (AMD EPYC).", "relaxations with the learned potential PET-MAD, which propose the guest's sites, 2 runs (96 to 214 atoms): 151 to 899 s each on 16 vCPUs (AMD EPYC).", "r²SCAN+rVV10 relaxation, 14 runs (96 to 215 atoms): 100 to 1,293 s each on 8 vCPUs (AMD EPYC, Intel Xeon).", "r²SCAN+rVV10 single point, with a search for lower electronic states, in the DFT code, 3 runs (96 to 97 atoms): 417 to 674 s each on 8 vCPUs (AMD EPYC).", "rev-vdW-DF2 stresses of the perfect crystal, for its lattice, in the DFT code (8 atoms): 86 s on 16 vCPUs (AMD EPYC).", "rev-vdW-DF2 single point, with a search for lower electronic states, in the DFT code, 2 runs (96 to 97 atoms): 306 to 314 s each on 8 vCPUs (AMD EPYC, Intel Xeon).", "RPBE+D4 stresses of the perfect crystal, for its lattice, in the DFT code (8 atoms): 76 s on 16 vCPUs (AMD EPYC).", "RPBE+D4 single point, with a search for lower electronic states, in the DFT code, 2 runs (96 to 97 atoms): 195 to 891 s each on 8 vCPUs (AMD EPYC, Intel Xeon).", "r²SCAN+rVV10 single point, with a search for lower electronic states, in the DFT code, 6 runs (214 to 215 atoms): 780 to 2,077 s each on 16 vCPUs (AMD EPYC, Intel Xeon).", "r²SCAN+rVV10 single point, with a search for lower electronic states, in the DFT code (215 atoms): 44 s on one H100.", "rev-vdW-DF2 single point, with a search for lower electronic states, in the DFT code (215 atoms): 24 s on one H100.", "rev-vdW-DF2 single point, with a search for lower electronic states, in the DFT code (214 atoms): 20 s on one H200.", "RPBE+D4 single point, with a search for lower electronic states, in the DFT code (215 atoms): 27 s on one H100.", "RPBE+D4 single point, with a search for lower electronic states, in the DFT code (214 atoms): 21 s on one H200."]}